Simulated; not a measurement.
{"formula": "BaCuIn3", "space_group": "I4mm", "property": "plasma frequency and Fermi velocity", "method": {"name": "r²SCAN", "program": "The DFT code and BoltzTraP2 26.3.1", "known_error": "In our tests on 28 metals, its plasma frequencies missed the measured ones by 13% in the median and were mostly too high, most of all in the magnets Fe and FeSn, at 1.7 and 2.6 times the measured."}, "notes": ["BoltzTraP2 interpolated the bands from 153 irreducible k-points. The sums over the Fermi surface are at 300 K, without spin–orbit coupling. The plasma frequency is Drude's, unscreened. All electrons are taken to have one mean free path λ, which isn't calculated. Correlations that make electrons heavier are left out."], "structure": {"cell": {"a": 4.729, "c": 11.813}, "sites": [["Ba", "2a", 0, 0, 0], ["Cu", "2a", 0, 0, 0.375], ["In", "2a", 0, 0, 0.6002], ["In", "4b", 0, 0.5, 0.262]], "relaxed_in": "r²SCAN", "starting_structure": "a calculated one, made by putting other elements into a structure from the Materials Project or the Crystallography Open Database and relaxing it with the learned potential PET-OMat"}, "values": {"plasma_frequency_eV": 5.27, "rms_fermi_velocity_1e5_m_per_s": 8.5, "resistivity_times_mean_free_path_1e-16_ohm_m2": 15.4, "lowest_plasma_frequency_eV": 4.67, "highest_plasma_frequency_eV": 5.54, "resistivity_times_mean_free_path_along_best_axis_1e-16_ohm_m2": 13.7, "resistivity_times_mean_free_path_along_worst_axis_1e-16_ohm_m2": 20.1}, "ground_state": {"method": "r²SCAN", "program": "dft", "energy_above_hull_meV_per_atom": 36, "magnetic_order": "none"}, "notes_on_the_results": {"notes": ["The plasma frequency is 5.54 eV in the ab plane and 4.67 along c, with a root mean square of 5.27. On their own k-mesh, these sums have 0.39 states per eV and atom at the Fermi level.", "The resistivity times λ is 13.7 × 10⁻¹⁶ Ω m² in the ab plane and 20.1 along c, with a harmonic mean of 15.4."]}, "run_times": {"this_property": ["r²SCAN single point with band energies, 3 runs (5 atoms, 400 k-points): from 17 s (bands at 65 k-points) to 25 s (bands at 320 k-points) on 4 vCPUs (AMD EPYC), summing to 61 s.", "BoltzTraP2, band interpolation and Boltzmann transport, 2 runs (5 atoms, 3 bands): 9 s (153 irreducible k-points) and 11 s (65 irreducible k-points) on 4 vCPUs (AMD EPYC).", "Together these used 5.4 vCPU-minutes."]}}